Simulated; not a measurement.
{"formula": "Ge2SiO6", "space_group": "C2/c", "property": "point defect", "of": {"defect": "Cl on O's site", "site": ["O", "8f", 0.2485, 0.0496, 0.7076]}, "method": {"name": "r²SCAN supercell at one k-point, searched from several starting structures in PBEsol, relaxed in VASP, given its energies by single points in our DFT code, corrected for its size, and set against HSE06's band edges", "program": "VASP 6.6.1 for the supercells' structures, with our DFT code for their energies, our DFT code for the band edges and the permittivity, and pydefect 0.10.1 for the correction", "known_error": "Twenty donors' levels were 0.15 eV from measured ones on average, but the seven deeper than 0.1 eV were 0.4 off and the worst 1.4; formation energies were 0.5 eV off for Schottky and Frenkel pairs, nearly all in halides, and a like calculation of neutral oxygen vacancies was 0.8 eV off. All those tests but the oxygen vacancies' had VASP's energies for the supercells, and not our DFT code's. The cells weren't relaxed again in our DFT code, which would usually change the energies only slightly. A capture's relaxation and emission peak are more sensitive to that."}, "notes": ["The remaining notes are on the crystal's structure and ground state.", "The crystal's structure is within 0.1 Å of space group Ibam.", "The gap in r²SCAN is typically 20 to 30% too narrow, by our tests."], "caution": "Some of these results are doubtful; see the notes after them.", "values": {"host_band_gap_eV": 5.9, "stable_charges": [1, -1], "transition_levels": [{"charges": "+1/-1", "above_valence_band_eV": 3.98, "below_conduction_band_eV": 1.93}], "formation_energy_with_fermi_level_at_valence_band_top_eV": {"+1": -1.81, "0": 2.53, "-1": 6.14}, "formation_energy_with_fermi_level_in_mid_gap_eV": 1.14, "growth_for_these_energies": {"favours_the_defect": "most", "chemical_potentials_from_elements_at_0_K_eV": {"Cl": -1.37, "O": -2.73}, "in_equilibrium_with": ["the phases into which the crystal would decompose, in its place", "elemental Ge", "solid GeO₂ from the Materials Project", "solid GeCl₄ from the Materials Project"]}, "capture_of_a_carrier": {"charge_before": -1, "captures": "hole", "zero_phonon_line_eV": 3.61, "relaxation_energy_eV": null, "mean_phonon_energy_meV": null, "huang_rhys_factor": null, "classical_barrier_to_nonradiative_capture_eV": null, "emission_peak_if_radiative_eV": null, "emission_width_at_300_K_eV": null}}, "structure": {"cell": {"a": 10.689, "b": 11.198, "c": 5.162, "beta": 118.77}, "sites": [["Ge", "8f", 0.2495, 0.0839, 0.378], ["Si", "4e", 0, 0.2509, 0.25], ["O", "8f", 0.0983, 0.3329, 0.537], ["O", "8f", 0.0989, 0.169, 0.1604], ["O", "8f", 0.2485, 0.0496, 0.7076]], "relaxed_in": "r²SCAN", "starting_structure": "a calculated one from the Alexandria database"}, "ground_state": {"method": "r²SCAN", "program": "our DFT code", "energy_above_hull_meV_per_atom": 76, "magnetic_order": "none"}, "notes_on_the_results": {"notes": ["Charges from +1 to −1 were calculated, in a supercell of 72 atoms whose images lie 10.6 Å apart. There, at one mean-value k-point, away from Γ, VASP relaxed 14 defect structures with PBEsol, and then, with r²SCAN, the best at each charge that the defect held. A relaxation stops, often at its first step in the second functional, once it is predicted to gain under 4 meV more in the first or 8 meV in the second, and that gain is counted. One that runs out of steps may have up to 50 meV left. The size correction (after Kumagai and Oba) uses a static permittivity of 4.0 to 5.1 by axis. Of three sites it is on the one that is lowest at a charge of +1, by 0.07 and 0.07 eV in PBEsol. Its other charges were started only there, and on another site its levels may differ.", "Aligned by the mean electrostatic potential, HSE06's valence-band top lies 0.87 eV below r²SCAN's, and its conduction-band bottom 0.36 eV above r²SCAN's, whose gap is 4.68 eV with the supercell's settings. Unless it is said below, a deep level stays put while those edges move, so its depth changes by that edge's shift.", "The formation energies and levels are from single points in our DFT code with r²SCAN, at the same k-point, on the structures that VASP relaxed: the perfect cell's and the defect's at charges of +1, 0 and −1. The elements' energies are our DFT code's too, as the chemical potentials are. The structures, the spins, the orbitals that decide which states count and the relaxation that follows a capture are VASP's. So are r²SCAN's own gap and band edges above, and the energy by which the perfect crystal traps a carrier, which therefore compares only roughly with the energies here.", "The level (+1/−1) takes more than one electron at once (negative U), and there the charge 0 lies 0.36 eV higher.", "At a charge of +1, it has 2 Ge at 2.23 to 2.34 Å, where O had 2 Ge at 1.74 Å, and lies 0.4 Å off the site. At a charge of −1, it has 3 Ge at 2.48 to 3.01 Å and 5 O at 2.75 to 2.96 Å, where O had 2 Ge at 1.74 Å and 1 O at 2.81 Å, and lies 1.8 Å off the site.", "These energies put the crystal 76 meV per atom above its competing phases of other formulas, so it is taken as level with them, which narrows the chemical potentials' range or fixes them.", "At a charge of −1 the defect can capture a hole from the valence-band top, which frees 3.61 eV. The energy that the atoms then give to phonons is uncertain, since before they move the captured carrier may lie partly in a band, so it isn't given, and nor is what follows from it. Any error in HSE06's gap passes into these energies. This capture is at the level (0/−1), 3.61 eV above the valence-band top and 2.29 eV below the conduction-band bottom. That isn't among the levels above, since the state at a charge of 0 misses being stable by 0.36 eV where it comes nearest. In that state, with one unpaired electron and 46% of the atoms' spin on one Ge, it has 1 Ge at 2.16 Å, where O had 2 Ge at 1.74 Å (of which 1 Ge is now 2.75 Å away), and lies 1.0 Å off the site. The hole is taken from its band's edge, though by this method it first traps itself in this crystal, by 0.78 eV, which would lower the zero-phonon line by as much.", "Cl₂ and O₂ are taken as no richer than at 1000 K and 1 bar, and all else is at 0 K. With the Fermi level less than 1.81 eV above the valence-band top its energy is below zero, so it would form until it had pushed the Fermi level back. No growth is in equilibrium with so unstable a crystal. Its own atoms' chemical potentials are on average 0.08 eV higher than those that are used, and one element's may be many times that, which would shift the formation energies, but not the levels. The supercell's shape and volume were held, and the strain around this Cl reaches its images, so the formation energies may be too high or too low.", "Only the nearest neighbours are listed, so longer bonds may be left out. HSE06 often makes so wide a gap too narrow, by a few tenths of an eV or, in the widest, by over 2 eV, so levels may lie further from one edge or both than is given, and one just inside the true gap may be missed. The edges' error also passes into the formation energies of charged states, and of those with a shallow or localised carrier."]}, "run_times": {"this_property": ["Our DFT code, r²SCAN single point, 6 runs: from 8 s (72 atoms, 1 k-point) to 36 s (72 atoms, 1 k-point, spin-polarised) on 4 vCPUs (Intel Xeon), summing to 2.0 min.", "Our DFT code, HSE06 single point with band energies (18 atoms, 18 k-points, bands at 1 k-point): 44 s on 16 vCPUs (AMD EPYC).", "Our DFT code, r²SCAN single point with band energies (18 atoms, 81 k-points, bands at 4 k-points): 22 s on 4 vCPUs (Intel Xeon Platinum 8488C).", "Our DFT code, r²SCAN DFPT Γ-point phonons, permittivity and Born charges with their ground state (18 atoms, 45 k-points, further k-points of its own for the field's response): 25 s on 16 vCPUs (AMD EPYC).", "pydefect, finite-size charge corrections, 14 runs: 2 to 3 s each on 4 vCPUs (AMD EPYC), summing to 41 s.", "Its runs, timed or not, include those on the perfect crystal, and any on an element, but not those behind its hull of competing phases."]}}